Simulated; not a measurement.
{"property": "XPS core-level shifts at a defect", "host": "rock-salt MgO", "formula": "MgO", "space_group": "Fm-3m", "defect": "a vacancy of O", "symbol": "v_O(+2)", "charge": 2, "series": ["Core-level shifts of the host's atoms around native defects in rock-salt MgO"], "method": "Every value is calculated by DFT, and not measured, in the plane-wave PAW program VASP 6.6.1. The cell has 160 sites, on a lattice from r²SCAN in our DFT code, with one mean-value k-point, a cutoff of 410 eV and the PAW files Mg_GW and O. The start is the lowest state of this charge in an earlier search of many sites, shapes and spins, in r²SCAN and HSE06. Its relaxation is in the meta-GGA r²SCAN, as a closed shell. That state's bonds, charges and core levels are used to choose at most three atoms, within 5.5 Å of the defect. On that structure, r²SCAN, the screened hybrid HSE06 and the GGA PBEsol give each one's binding energy as the difference of two total energies (ΔSCF), without and with a whole core hole. Its electron leaves the cell, the valence electrons relax, and the atoms and the other core electrons are held. The hole has no spin, and there is no spin–orbit coupling. Such an energy holds a constant of the PAW file, so only its shift is given, from a reference in the same supercell. Our own code aligns each cell with the perfect one by its far atoms' core levels, and takes out the potential of a charged defect's images, as Kumagai and Oba's point charges (Phys. Rev. B 89, 195205) in the crystal's calculated static permittivity. Bader charges are from critic2, with the smooth valence density summed in the whole density's basins, so they can differ from all-electron ones. The warm-ups start from neutral atoms' density, which in a charged cell draws a harmless warning from VASP's mixer (BRMIX).", "definitions": "A positive shift is to a higher binding energy. It's that between two peaks of one sample, with one Fermi level, in the limit of few defects. A defect that moves the Fermi level also moves all the peaks together, which isn't counted. A charged defect's own potential is counted, with no screening by free carriers or by a nearby defect of the other sign. The initial-state part is from the Kohn–Sham core level in the ground state, and the screening part is the rest, which is negative where the electrons screen the hole better than at the reference. The final state is the one that an SCF with a closed shell reached, and there are no satellites, widths or intensities. Few atoms lie beside a dilute defect, so a shift doesn't show that its peak could be seen. A small v is a vacancy.", "lab_check": "This method missed its lab check, whose mark was a mean miss of 25%. On 36 shifts of a host's atom with one or two known bonds changed, r²SCAN's mean miss was 0.63 eV, or 56% of the measured shifts' mean size (59% in HSE06 and 52% in PBEsol). Of the 34 that were measured at 0.3 eV or more, it gave 33 the right sign and 1 almost no shift, but it gave the smaller shift of Si–H in silicon the wrong sign. All are lines of O, C, Si, Ge or As, so no metal's line was checked, and none was measured at a lone defect in a bulk crystal. They are of the same bond at a surface, at an interface or in a film, where its strain, screening and charge differ. Our shift was too large in 13 of the 14 where our defect was charged (mostly O–H), and too small in 15 of the 22 where it was neutral. On 6 shifts between two forms of a guest, mostly in heavily doped or implanted samples, r²SCAN's mean miss was 2.55 eV (89%), with every sign right. Most of that miss is from two shifts in SiO₂ between forms of opposite charge, which it made about 2.5 times too large.", "known_error": "In our tests in r²SCAN, a cell about twice as large moved 35 shifts at 16 charged defects by a mean 0.02 eV (1.5% of their mean size) and at most 0.08, and 12 shifts at 6 neutral ones by a mean 0.04 eV (6%) and at most 0.15, at a deep defect in silicon. A cutoff of 600 eV with harder PAW files for the light elements moved 20 shifts by a mean 0.01 eV (0.7%). Like atoms' core levels in the perfect cells differ by up to 0.04 eV, and mostly by under 0.01, so a shift of under 0.1 eV means little. Searching 61 defects again, with three times the random moves, found a lower state at 7 of their 183 stable charges (4%).", "notes": ["In our test on one pair of gas molecules, the frozen core of this PAW file for Mg made the Mg 2p shift 13% larger than all-electron ΔSCF's in PySCF."], "lines": [{"line": "Mg 2p", "atom": "Mg3", "which": "the Mg whose bonds the defect changes most, or one of several such, which is on or near a site of its own, 2.3 Å from the nearest part of the defect", "neighbours_in_r²SCAN": "5 O at 1.95 to 2.07 Å", "Bader_charge_in_r²SCAN_e": 1.65, "against": "the line of Mg in the perfect crystal", "shift_eV": {"r²SCAN": 1.02, "HSE06": 1.04, "PBEsol": 1.0}, "agreement_between_methods": "The three methods agree on the sign. They span 0.04 eV, or 4% of their mean size.", "parts_in_r²SCAN_eV": {"initial_state": 1.05, "screening": -0.03}, "alignment_and_images_included_in_r²SCAN_eV": 0.68, "reference_sites_in_r²SCAN": [{"neighbours": "6 O at 2.10 Å", "Bader_charge_e": 1.67}]}, {"line": "O 1s", "atom": "O8", "which": "of the O at and around the defect, the one with the largest initial-state shift, which is on or near a site of its own, 2.9 Å from the nearest part of the defect", "neighbours_in_r²SCAN": "6 Mg at 2.06 to 2.19 Å", "Bader_charge_in_r²SCAN_e": -1.67, "against": "the line of O in the perfect crystal", "shift_eV": {"r²SCAN": 0.88, "HSE06": 0.89, "PBEsol": 0.85}, "agreement_between_methods": "The three methods agree on the sign. They span 0.04 eV, or 5% of their mean size.", "parts_in_r²SCAN_eV": {"initial_state": 1.01, "screening": -0.13}, "alignment_and_images_included_in_r²SCAN_eV": 0.67, "reference_sites_in_r²SCAN": [{"neighbours": "6 Mg at 2.10 Å", "Bader_charge_e": -1.67}]}], "structure_in_r²SCAN": {"shape": "A 6-fold site of O is empty.", "largest_force_eV_per_Å": 0.01, "triplet_above_the_closed_shell_at_this_structure_and_k_point_eV": 3.23, "nearest_and_most_shifted_atoms": {"columns": "atom, x, y and z (Å from the defect's middle), Bader charge (e), and initial-state shift (eV; Mg 2p and O 1s) from its own site in the perfect crystal, or for one of the defect's own atoms from its reference", "rows": ["Mg1 -0.001 0.000 2.301 +1.65 +1.05", "Mg2 -2.300 0.000 -0.001 +1.65 +1.05", "Mg3 2.301 0.000 0.001 +1.65 +1.05", "Mg4 0.001 0.000 -2.301 +1.65 +1.05", "Mg5 0.000 -2.303 0.000 +1.65 +1.05", "Mg6 0.000 2.304 0.000 +1.65 +1.05", "O7 -2.048 0.000 2.047 -1.67 +1.01", "O8 -2.048 0.000 -2.049 -1.67 +1.01", "O9 2.049 0.000 -2.048 -1.67 +1.01", "O10 2.048 0.000 2.049 -1.67 +1.01", "O11 0.000 -2.051 2.050 -1.67 +1.00", "O12 -2.049 2.051 -0.001 -1.67 +1.00", "O13 0.001 2.051 -2.050 -1.67 +1.00", "O14 2.050 -2.051 0.000 -1.67 +1.00", "O15 -2.050 -2.051 -0.001 -1.67 +1.00", "O16 2.050 2.052 0.000 -1.67 +1.00"]}, "primitive_cell_Å": ["2.1019 -2.1019 0.0000", "-2.1019 0.0000 -2.1019", "2.1019 2.1019 0.0000"], "supercell_matrix": [[1, 4, 5], [-1, -2, 3], [3, -2, -1]], "nearest_image_Å": 12.6}, "run_times": ["r²SCAN relaxation in VASP, with core levels and a triplet's single point (159 atoms): 1,433 s on 16 vCPUs (AMD EPYC).", "r²SCAN relaxation of the perfect cell in VASP, with core levels and Bader charges (160 atoms): 262 s on 16 vCPUs (AMD EPYC).", "r²SCAN single point in VASP, and its Bader charges in critic2, 2 runs (159 to 160 atoms): 261 to 300 s each on 16 vCPUs (AMD EPYC).", "r²SCAN single points without a core hole and with each, in VASP, from a semilocal warm-up, 3 runs (159 to 160 atoms): 244 to 397 s each on 16 vCPUs (AMD EPYC).", "HSE06 single point without a core hole, in VASP, from a semilocal warm-up, 2 runs (159 to 160 atoms): 462 to 863 s each on 16 vCPUs (AMD EPYC).", "HSE06 single point with a core hole, in VASP, from a semilocal warm-up, 4 runs (159 to 160 atoms): 494 to 730 s each on 16 vCPUs (AMD EPYC).", "PBEsol single points without a core hole and with each, in VASP, from a semilocal warm-up, 3 runs (159 to 160 atoms): 115 to 175 s each on 16 vCPUs (AMD EPYC).", "PBEsol single point without a core hole, in VASP, from a semilocal warm-up (160 atoms): 59 s on 16 vCPUs (AMD EPYC)."]}